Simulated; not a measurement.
{"formula": "Mo", "space_group": "Im-3m", "property": "dilute substitutional solute", "of": {"solute": "Sn"}, "method": {"name": "r²SCAN supercell, relaxed in a fixed cell and corrected for its strain", "program": "dft", "known_error": "In pure non-magnetic metals, plain r²SCAN missed 22 measured heats of solution by 0.13 eV on average and up to 0.5, 32 changes of volume by 0.6 Å³ and up to 3.8, with transition metals' the worst, and 18 bindings with a vacancy by 0.07 eV and up to 0.2, and all three heats at saturation were 0.3 to 0.7 eV too high."}, "notes": ["One atom of Sn took the place of one of Mo in a supercell of 54 atoms that repeats every 9.5 Å, and the atoms were relaxed in the fixed cell.", "No site between the atoms was calculated. Each relaxation kept its starting symmetry, so a lower form with less would have been missed. Zero-point motion and the entropy of vibrations are left out."], "values": {"replaces": "Mo", "heat_of_solution_from_its_element_eV": 0.6, "heat_of_solution_at_saturation_eV": 0.6, "change_of_volume_Å3_per_solute_atom": 3.9, "strongest_binding_with_a_neighbouring_vacancy_eV": 0.59}, "structure": {"cell": {"a": 3.151}, "sites": [["Mo", "2a", 0, 0, 0]], "relaxed_in": "r²SCAN", "starting_structure": "a measured one from the Crystallography Open Database"}, "ground_state": {"method": "r²SCAN", "program": "dft", "energy_above_hull_meV_per_atom": 0, "magnetic_order": "none"}, "notes_on_the_results": {"notes": ["Its heat of solution is 0.60 eV, counted from grey Sn (space group Fd-3m). None of the compounds of Sn that were calculated would form first, so the heat at saturation is the same. The higher that is, the less dissolves. r²SCAN puts grey tin about 0.1 eV too low beside the metal, which raises a heat that is counted from it.", "Relaxing moves the nearest atoms: 14 Mo by 0.04 Å outwards on average. By the cell's stress and the host's bulk modulus, each atom of Sn would swell the crystal by 3.9 Å³, or 25% of a mean atom's volume. No moment was put on the solute.", "Its binding energy with a vacancy of Mo at 2.73 Å is 0.59 eV, so they attract. There the Sn moves 0.28 Å towards the empty site. With other neighbours it is −0.11 eV for Mo at 3.15 Å. Each is counted from the solute and the vacancy in cells of their own, with every cell corrected for its strain."]}, "run_times": {"this_property": ["Choice of a supercell: 3 s on 16 vCPUs (Intel Xeon).", "r²SCAN single point, 3 runs (1 atom, 24×24×24 k-mesh): 4 to 5 s each on 4 vCPUs (AMD EPYC), summing to 14 s.", "r²SCAN single point, 8 runs: from 18 s (54 atoms, 3×3×3 k-mesh, spin-polarised) to 2.6 min (53 atoms, 256 k-points) on 16 vCPUs (AMD EPYC), summing to 9.4 min.", "r²SCAN relaxation in a fixed cell, 8 runs (3×3×3 k-mesh): from 13 s (53 atoms, 5 steps) to 61 s (53 atoms, 6 steps) on 16 vCPUs (AMD EPYC), summing to 4.0 min.", "Together these used 3.6 vCPU-hours.", "Its runs, timed or not, include those on the perfect crystal, but not any shared ones behind its elements' energies and its competing phases."]}}